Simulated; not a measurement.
{"formula": "Ba6AsS2Br3", "space_group": "C2/m", "property": "relaxed structure and formation energy", "method": {"name": "r²SCAN+rVV10", "program": "dft"}, "notes": ["A learned potential took the relaxation's first steps, and DFT finished it. No distortion of lower symmetry was looked for, except any that an order of spins or orbitals brings, so the crystal may be unstable against one.", "The hull is built from a list of measured and predicted phases of these elements, in the same method. Most of those were relaxed by a learned potential and then loosely by DFT, which in a few left the potential's cell as it was.", "The states at the Fermi level are averaged over about 0.1 eV.", "A label such as Ba1 counts that element's sites, in the structure's order.", "Our list of phases has no other structure of this formula, so none was compared."], "values": {"formation_energy_eV_per_atom": -2.107, "energy_above_hull_meV_per_atom": 0, "cohesive_energy_eV_per_atom": 4.36, "band_gap_eV": 0.0, "states_at_fermi_level_per_eV_per_atom": 0.36, "unenhanced_sommerfeld_coefficient_mJ_per_K2_per_mol_of_atoms": 0.84, "density_g_per_cm3": 4.77, "volume_Å3_per_atom": 34.88, "magnetic_order": "none", "dimensions_of_bonding": 3, "is_polar": false, "nearest_neighbours_Å": {"Ba–S": 3.15, "Ba–As": 3.18, "Ba–Br": 3.36}, "neighbours": {"Ba1": "2 S at 3.15 Å, 1 As at 3.18 Å and 3 Br (1 at 3.36 and 2 at 3.38 Å) [BaS₂AsBr₃ octahedron, angles 84 to 94°]", "Ba2": "2 S at 3.15 Å, 1 As at 3.18 Å and 3 Br (1 at 3.38 and 2 at 3.39 Å) [BaS₂AsBr₃ octahedron, angles 85 to 94°]", "As": "6 Ba at 3.18 Å", "S": "6 Ba at 3.15 Å", "Br1": "6 Ba (2 at 3.36 and 4 at 3.39 Å)", "Br2": "6 Ba (4 at 3.38 and 2 at 3.39 Å)"}, "lowest_mixture_of_other_formulas": [{"formula": "Ba2SBr", "space_group": "R-3m", "share_of_atoms": 0.5, "formation_energy_eV_per_atom": -2.198, "structure_is_from": "Alexandria"}, {"formula": "Ba6As2SBr3", "space_group": "C2/m", "share_of_atoms": 0.5, "formation_energy_eV_per_atom": -2.006, "structure_is_from": "Alexandria"}], "energy_above_that_mixture_meV_per_atom": -5}, "structure": {"cell": {"a": 7.959, "b": 13.791, "c": 8.073, "beta": 109.15}, "sites": [["Ba", "4i", 0.2619, 0, 0.7757], ["Ba", "8j", 0.2431, 0.1682, 0.2247], ["As", "2a", 0, 0, 0], ["S", "4g", 0, 0.3332, 0], ["Br", "2d", 0, 0.5, 0.5], ["Br", "4h", 0, 0.1647, 0.5]], "relaxed_in": "r²SCAN+rVV10", "before_relaxation": {"source": "a calculated one from the Alexandria database", "space_group": "C2/m", "cell": {"a": 8.049, "b": 13.926, "c": 8.258, "beta": 108.94}, "sites": [["Ba", "4i", 0.2626, 0, 0.7792], ["Ba", "8j", 0.2417, 0.1681, 0.2206], ["As", "2a", 0, 0, 0], ["S", "4g", 0, 0.3333, 0], ["Br", "2d", 0, 0.5, 0.5], ["Br", "4h", 0, 0.1651, 0.5]]}}, "notes_on_the_results": {"notes": ["Through its 1 As, 2 S and 3 Br, each Ba shares edges with 12 Ba, and corners with 6 Ba (Ba–S/As/Br–Ba 178 to 180°).", "The formation energy is relative to bcc Ba, grey As, orthorhombic S₈ and solid Br₂.", "No moments survive from a start with parallel spins."], "on_the_method": {"known_error": "On compounds with a large volume per atom in our tests, it missed measured formation enthalpies by 0.06 eV per atom and volumes by 1.7% on average. Its competing phases and elements may have used any of our builds. Put on one zero, their energies agreed within 0.13 meV per atom in nine of ten, but about one magnetic run in fifty ended in another state."}}, "run_times": {"relaxation_and_ground_state": ["The learned potential PET-MAD, first guess at the structure, which DFT may not use (12 atoms): 11 s on 4 vCPUs (AMD EPYC).", "r²SCAN+rVV10 single point (12 atoms, 3×3×3 k-mesh, spin-polarised): 19 s on 4 vCPUs (Intel Xeon).", "r²SCAN+rVV10 single point, 3 runs (12 atoms): from 11 s (100 k-points, light settings) to 14 s (100 k-points, spin-polarised, light settings) on 16 vCPUs (Intel Xeon), summing to 39 s.", "r²SCAN+rVV10 relaxation (12 atoms, 96 k-points, 5 steps): 20 s on 16 vCPUs (Intel Xeon).", "r²SCAN+rVV10 single point with band energies (12 atoms, 5×5×5 k-mesh, bands at 193 k-points): 23 s on 16 vCPUs (Intel Xeon).", "Together these used 24 vCPU-minutes."]}}